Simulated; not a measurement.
{"formula": "IrPtZn5", "space_group": "P4/mmm", "property": "plasma frequency and Fermi velocity", "method": {"name": "r²SCAN", "program": "The DFT code and BoltzTraP2 26.3.1", "known_error": "In our tests on 28 metals, its plasma frequencies missed the measured ones by 13% in the median and were mostly too high, most of all in the magnets Fe and FeSn, at 1.7 and 2.6 times the measured."}, "notes": ["BoltzTraP2 interpolated the bands from 468 irreducible k-points. The sums over the Fermi surface are at 300 K, without spin–orbit coupling. The plasma frequency is Drude's, unscreened. All electrons are taken to have one mean free path λ, which isn't calculated. Correlations that make electrons heavier are left out."], "structure": {"cell": {"a": 4.349, "c": 5.614}, "sites": [["Ir", "1a", 0, 0, 0], ["Pt", "1d", 0.5, 0.5, 0.5], ["Zn", "1b", 0, 0, 0.5], ["Zn", "4i", 0, 0.5, 0.2327]], "relaxed_in": "r²SCAN", "starting_structure": "a calculated one from the Alexandria database"}, "values": {"plasma_frequency_eV": 6.81, "rms_fermi_velocity_1e5_m_per_s": 9.86, "resistivity_times_mean_free_path_1e-16_ohm_m2": 10.8, "lowest_plasma_frequency_eV": 5.9, "highest_plasma_frequency_eV": 7.22, "resistivity_times_mean_free_path_along_best_axis_1e-16_ohm_m2": 9.48, "resistivity_times_mean_free_path_along_worst_axis_1e-16_ohm_m2": 15.1}, "ground_state": {"method": "r²SCAN", "program": "dft", "energy_above_hull_meV_per_atom": 100, "magnetic_order": "none"}, "notes_on_the_results": {"notes": ["The plasma frequency is 7.22 eV in the ab plane and 5.90 along c, with a root mean square of 6.81. On their own k-mesh, these sums have 0.28 states per eV and atom at the Fermi level.", "The resistivity times λ is 9.48 × 10⁻¹⁶ Ω m² in the ab plane and 15.1 along c, with a harmonic mean of 10.8."]}, "run_times": {"this_property": ["r²SCAN single point with band energies, 2 runs (7 atoms, 400 k-points): 9 s (bands at 84 k-points) and 12 s (bands at 189 k-points) on 4 vCPUs (AMD EPYC).", "r²SCAN single point with band energies, 3 runs (7 atoms, 400 k-points): from 8 s (bands at 468 k-points) to 14 s (bands at 320 k-points) on 16 vCPUs (AMD EPYC), summing to 34 s.", "BoltzTraP2, band interpolation and Boltzmann transport, 3 runs (7 atoms, 5 bands): from 12 s (468 irreducible k-points) to 14 s (189 irreducible k-points) on 4 vCPUs (AMD EPYC), summing to 40 s.", "Together these used 13 vCPU-minutes."]}}